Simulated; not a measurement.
{"formula": "TaFe5", "space_group": "Cmmm", "property": "orbital make-up of the electronic states", "method": {"name": "r²SCAN, with Löwdin's projections of the states", "program": "our DFT code", "known_error": "In our tests on 61 crystals, our DFT code and VASP agreed within 0.05 eV on a centre and 1 point on a share nine times in ten, but another choice of orbitals often changes a share by 10 to 60% of itself, and typically moves a centre by 0.1 eV, or by 0.3 for an early metal's d and 0.7 for a metal's p."}, "notes": ["Our DFT code projects the states on free atoms' orbitals, made orthogonal by Löwdin's method, and our own script averages over energy, so counts and shares are approximate.", "A shell's centre is the mean energy of the middle 80% of its filled states, over all its element's atoms, and its marks are the means around their 10% and 90% points. Its count includes its share of the bonds, so a formally empty shell has one too.", "Energies are from the Fermi level, and states are counted down to −12 eV, or −17 for Ta 5d. A shell may have gaps between its marks, so its centre is a mean and needn't be a level. Weight in a distant band can pull a mark far out, and the centre too.", "Densities of states are of both spins, and are converged to about 5%, except beside narrow peaks and in dips. Those at the Fermi level are averaged over about 0.1 eV, so beside a steep edge they take in its tail.", "The rest of the states lies in shells that aren't named, such as most elements' outer s, or in no orbital, as between the atoms. Most metals' empty p shells aren't projected on, so their neighbours' counts and shares take in part of that weight.", "These states are calculated without spin–orbit coupling, which would split Ta 5d.", "The remaining notes are on the crystal's structure and ground state.", "r²SCAN puts the magnetic metals Cr, Fe and Co too low in energy beside many of their compounds, so one that has been made can seem unstable, most of all where that element is among its competing phases.", "r²SCAN can give a metal moments that are too large, or that the real one lacks, and can choose the wrong order."], "structure": {"cell": {"a": 3.034, "b": 12.249, "c": 4.05}, "sites": [["Ta", "2a", 0, 0, 0], ["Fe", "2c", 0.5, 0, 0.5], ["Fe", "4i", 0, 0.3277, 0], ["Fe", "4j", 0, 0.1681, 0.5]], "relaxed_in": "r²SCAN", "starting_structure": "a calculated one from the Alexandria database"}, "values": {"filled_shells": {"Ta 5d": {"electrons_per_atom": 4.1, "centre_eV": -3.03, "lower_mark_eV": -4.9, "upper_mark_eV": -0.9}, "Fe 3d": {"electrons_per_atom": 6.8, "centre_eV": -2.35, "lower_mark_eV": -4.3, "upper_mark_eV": -0.7}}, "states_at_the_fermi_level_per_eV_per_atom": 0.5, "mean_states_per_eV_per_atom_in_ranges_from_the_fermi_level": {"−1.5 to 0 eV": 1.27, "−0.3 to 0 eV": 0.7, "0 to 0.3 eV": 0.44, "0 to 1.5 eV": 0.6}, "shares_at_the_fermi_level_percent": {"Fe 3d": 66, "Ta 5d": 16, "the rest": 18}, "states_at_the_fermi_level_per_eV_per_atom_of_its_element": {"Ta 5d": 0.47, "Fe 3d": 0.39}}, "ground_state": {"method": "r²SCAN", "program": "our DFT code", "energy_above_hull_meV_per_atom": 49, "magnetic_order": "ferrimagnetic"}, "notes_on_the_results": {"notes": ["Within 1.5 eV of the Fermi level the density of states, per eV and atom and averaged over about 0.1 eV, is highest (1.85) at the lower end of that range. Within 1.5 eV of the Fermi level it is lowest (0.39) at +0.35 eV.", "The remaining notes are on the crystal's structure and ground state.", "The crystal lies 49 meV per atom above another structure of this formula, one from Alexandria in space group F-43m."]}, "run_times": {"this_property": ["Our DFT code, r²SCAN single point with density of states (6 atoms, 1,296 k-points, 7,744-point k-mesh for the density of states, spin-polarised): 1.9 min on 16 vCPUs (Intel Xeon)."]}}